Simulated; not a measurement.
{"formula": "Sc3In7", "space_group": "C2/m", "property": "Bader charges", "method": {"name": "r²SCAN, with Bader's analysis of the density", "program": "our DFT code", "known_error": "In our tests on over 100 crystals, our DFT code's and VASP's mean charges of an element differed by 0.01 e in the median, and by about 0.3 e at most, in perchlorates, where our DFT code's match a calculation with all the electrons."}, "notes": ["Sites are numbered by element in the order of the structure's list, and are given only where an element's atoms differ by 0.05 e or more.", "A Bader charge is not an oxidation state: in a salt it's usually smaller, and in an alloy it also counts how the atoms share the space.", "Our own script averages the atoms' charges, and gives any maximum of the density on a bond between two like atoms of a non-metal or metalloid to those atoms.", "Electrons between the atoms, as in an electride, count as an atom's unless the density has a maximum there."], "values": {"mean_charges_e": {"Sc": 1.36, "In": -0.58}, "charges_of_unlike_sites_e": {"In1": -0.54, "In2": -0.64, "In3": -0.62, "In4": -0.51}, "mean_basin_volumes_Å3": {"Sc": 13.4, "In": 26.7}}, "structure": {"cell": {"a": 16.504, "b": 4.421, "c": 6.305, "beta": 99.59}, "sites": [["Sc", "2a", 0, 0, 0], ["Sc", "4i", 0.1882, 0, 0.5992], ["In", "2c", 0, 0, 0.5], ["In", "4i", 0.2085, 0, 0.1159], ["In", "4i", 0.3917, 0, 0.7042], ["In", "4i", 0.4056, 0, 0.198]], "relaxed_in": "r²SCAN", "starting_structure": "a calculated one from the Alexandria database"}, "ground_state": {"method": "r²SCAN", "program": "our DFT code", "energy_above_hull_meV_per_atom": 10, "magnetic_order": "none"}, "run_times": {"this_property": ["Our DFT code, r²SCAN single point with Bader charges (10 atoms, 392 k-points): 14 s on 16 vCPUs (AMD EPYC)."]}}